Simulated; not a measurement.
{"series": "Rh(CH2CHCH2)2(CH2CHCH)*, on the clean faces of conductors", "what_changes": "the face", "about": "These values are gathered from the members' own records, and the series may have further members that aren't given here. A pair of members is compared in the methods that have both. The methods disagree on it if two put it in opposite orders, each by more than any stated margin, and it's otherwise too close to tell if one is within that margin. Signs are counted likewise. A percentage is null where the mean size is within the margin. Agreement between methods doesn't show that they're right.", "quantities": [{"quantity": "the energy of Rh(solid) + 9 CH4(g) → Rh(CH2CHCH2)2(CH2CHCH)* + 11 H2(g), in eV", "methods_and_checks": ["Plane-wave PAW DFT. rev-vdW-DF2 made the structures and vibrations, from starts that learned potentials proposed, and r²SCAN+rVV10, optB88-vdW and RPBE are single points on those structures. optB88-vdW is close kin to rev-vdW-DF2, so their agreement shows little, and RPBE has no dispersion, so it binds large fragments too weakly. A star marks what is adsorbed. Each fragment is alone in its cell on a clean face, where a film that grows is crowded and rough. Energies are electronic, with no zero-point energy unless they say so. Against 9 binding energies of H, O and small molecules on Ru, Rh and Ir, derived from measurements, the mean absolute error was 0.33 eV (29% of the mean size) in rev-vdW-DF2, 0.49 (43%) in r²SCAN+rVV10, 0.33 (29%) in optB88-vdW and 0.29 (25%) in RPBE. In rev-vdW-DF2, all of them were too strong. RPBE's error is mostly that of NH₃ and two alkanes, which it binds too weakly or not at all. In rev-vdW-DF2, 7 differences between them of over 0.2 eV (0.61 on average) were 25% off, and 100% had the right sign. So rev-vdW-DF2 missed our pass mark (0.2 eV and 25%, with differences under 50% off and 85% right in sign). Trends between faces are barely tested. No measured case had a halogen, a precursor or a large ligand, or was on Mo or a compound. In all 26 whole reactions that were checked against tabulated enthalpies (of metal halides, carbonyls and RuO₄), all four methods put the way from the gaseous precursor to the film too far uphill, by a mean 1.6 to 1.9 eV a molecule (47% to 57% of the mean size). Their spread doesn't show this error, and how it's shared among the steps is unknown."], "members": [{"member": "MnP-type RhSi(011)", "rev-vdW-DF2": 8.02, "r²SCAN+rVV10": 8.75, "optB88-vdW": 7.91, "RPBE": 11.15}, {"member": "Rh(100)", "note": "It is 0.24 eV higher in rev-vdW-DF2 in the lowest pose found with no bond past the usual limit. In DFT 1 of its 5 starts didn't stay whole, and the lowest of those became Rh(CH2CHCH2)(CH2CHCH)* + CH2CHCH2*, so this minimum may be a high and short-lived one, whose energy is no guide to how strongly the face binds it.", "rev-vdW-DF2": 6.26, "r²SCAN+rVV10": 6.58, "optB88-vdW": 6.31, "RPBE": 10.06}, {"member": "Rh(111)", "rev-vdW-DF2": 7.31, "r²SCAN+rVV10": 7.87, "optB88-vdW": 7.28, "RPBE": 10.92}, {"member": "Rh(211)", "rev-vdW-DF2": 6.13, "r²SCAN+rVV10": 6.54, "optB88-vdW": 6.27, "RPBE": 9.88}, {"member": "RhAl(110)", "rev-vdW-DF2": 8.47, "r²SCAN+rVV10": 9.23, "optB88-vdW": 8.54, "RPBE": 11.8}], "agreement": {"margin": 0.05, "all methods but RPBE": {"on_each_member's_sign": {"agree": 5, "disagree": 0}, "on_each_pair's_order": {"agree": 9, "disagree": 0, "too_close_to_tell": 1}}, "all methods": {"on_each_member's_sign": {"agree": 5, "disagree": 0}, "on_each_pair's_order": {"agree": 9, "disagree": 0, "too_close_to_tell": 1}}, "r²SCAN+rVV10 against rev-vdW-DF2": {"on_each_member's_sign": {"agree": 5, "disagree": 0}, "on_each_pair's_order": {"agree": 9, "disagree": 0, "too_close_to_tell": 1}, "mean_difference": 0.556, "mean_absolute_difference_as_percent_of_the_mean_size": 7.7, "mean_absolute_difference_in_changes_between_members_as_percent_of_their_mean_size": 18.6}, "optB88-vdW against rev-vdW-DF2": {"on_each_member's_sign": {"agree": 5, "disagree": 0}, "on_each_pair's_order": {"agree": 9, "disagree": 0, "too_close_to_tell": 1}, "mean_difference": 0.024, "mean_absolute_difference_as_percent_of_the_mean_size": 1.1, "mean_absolute_difference_in_changes_between_members_as_percent_of_their_mean_size": 9.3}, "RPBE against rev-vdW-DF2": {"on_each_member's_sign": {"agree": 5, "disagree": 0}, "on_each_pair's_order": {"agree": 10, "disagree": 0}, "mean_difference": 3.52, "mean_absolute_difference_as_percent_of_the_mean_size": 48.7, "mean_absolute_difference_in_changes_between_members_as_percent_of_their_mean_size": 27.3}}}]}